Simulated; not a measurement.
{"formula": "Ag5Au5Zn2", "space_group": "C2/m", "property": "Mössbauer parameters", "of": {"nucleus": "197Au"}, "method": {"name": "r²SCAN", "program": "dft", "known_error": "Those of linear gold(I) were 11 to 38% too small, and those of square-planar gold(III) up to 1.9 mm/s off, most of all where the measured one is near zero."}, "notes": ["Spin–orbit coupling is left out, which can move the gradients at and beside Au. In our tests it moved some heavy elements' by next to nothing, and Bi's in Bi₂Se₃ by over half."], "caution": "Some of these results are doubtful; see the notes after them.", "structure": {"cell": {"a": 12.369, "b": 4.191, "c": 8.774, "beta": 117.24}, "sites": [["Ag", "2a", 0, 0, 0], ["Ag", "4i", 0.0871, 0, 0.7566], ["Ag", "4i", 0.1687, 0, 0.4978], ["Au", "2d", 0, 0.5, 0.5], ["Au", "4i", 0.2506, 0, 0.2268], ["Au", "4i", 0.4196, 0, 0.7571], ["Zn", "4i", 0.3377, 0, 0.9959]], "relaxed_in": "r²SCAN", "starting_structure": "a calculated one from the Alexandria database"}, "values": {"sites": {"Au1": {"isomer_shift_mm_per_s": null, "quadrupole_splitting_mm_per_s": 0.71, "Vzz_1e21_V_per_m2": 6.61, "asymmetry": 0.32, "Vzz_axis": "along b"}, "Au2": {"isomer_shift_mm_per_s": null, "quadrupole_splitting_mm_per_s": -0.68, "Vzz_1e21_V_per_m2": -6.09, "asymmetry": 0.61, "Vzz_axis": "towards a neighbouring Ag"}, "Au3": {"isomer_shift_mm_per_s": null, "quadrupole_splitting_mm_per_s": 0.4, "Vzz_1e21_V_per_m2": 3.71, "asymmetry": 0.18, "Vzz_axis": "along its bonds to Ag and Zn"}}}, "ground_state": {"method": "r²SCAN", "program": "dft", "energy_above_hull_meV_per_atom": 22, "magnetic_order": "none"}, "notes_on_the_results": {"notes": ["The parameters are for atoms at rest. Velocities are for the γ ray of 77.3 keV. The splitting has the sign of eQVzz, for the ground level's tabulated quadrupole moment Q of +547 mb (Stone, IAEA, INDC(NDS)-0833, 2021). A site's number counts its element's sites in the structure's order.", "At Au1 the isomer shift comes out as +0.65 mm/s.", "At Au1, a coarser mesh of k-points changes the quadrupole splitting by 0.05 mm/s.", "At Au2 the isomer shift comes out as +1.51 mm/s.", "At Au3 the isomer shift comes out as +1.26 mm/s.", "At Au3, a coarser mesh of k-points changes the quadrupole splitting by 0.04 mm/s.", "By Löwdin's projections in the DFT code, Au1's d orbitals hold 9.80 electrons, and dxy + dx²−y² − (dxz + dyz)/2 − dz² is −0.02, with z along the axis of Vzz; Au2's d orbitals hold 9.79 electrons, and dxy + dx²−y² − (dxz + dyz)/2 − dz² is 0.00, with z along the axis of Vzz; Au3's d orbitals hold 9.79 electrons, and dxy + dx²−y² − (dxz + dyz)/2 − dz² is 0.00, with z along the axis of Vzz. These counts move charge from anions to cations, so they compare only between sites with like neighbours, and to about 0.03 electron. A positive imbalance makes Vzz more positive, but uneven p orbitals, which aren't counted, often outweigh it.", "The isomer shift is against a source in Pt, from the density at the nucleus by a straight line that is fitted to the measured shifts of 12 sites. It misses those by nearly a fifth of their range, so the shift isn't given as a value."]}, "run_times": {"this_property": ["r²SCAN single point with electric field gradients (12 atoms, 945 k-points): 47 s on 16 vCPUs (Intel Xeon).", "r²SCAN single point with electric field gradients on a coarser k-mesh as a check (12 atoms, 480 k-points): 2.2 min on 4 vCPUs (Intel Xeon).", "r²SCAN single point (12 atoms, 480 k-points): 27 s on 16 vCPUs (AMD EPYC).", "Together these used 29 vCPU-minutes."]}}